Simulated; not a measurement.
{"material": "amorphous Hf₈₄Al₁₆ oxide", "family": "amorphous high-κ oxides", "design": {"base": "Hf", "second": "Al", "second_percent": 16, "third": null, "third_percent": 0, "fourth": null, "fourth_percent": 0, "nitrogen": 0}, "nominal_atomic_percent": {"Al": 5.48, "Hf": 28.77, "O": 65.75}, "method": "One cell of this glass, which learned potentials quenched from the melt and DFT then relaxed. One cell's values scatter about the glass's. Springs kept the hot anions from pairing. So fast a quench leaves more disorder than a real glass has, and the composition may really crystallise or unmix. VASP then calculated the cells in r²SCAN+rVV10 at one k-point, without spin. A cell counts as relaxed if no force is over 0.15 eV/Å. A learned potential proposes how the ions follow a strain or a field, and directions in which it slides are pinned. That can leave one cell's modulus a fifth too high. The moduli are Voigt's averages, an upper bound. Neighbours are counted within 1.32 times the cation's usual distance to its three nearest anions, and their means are over the cations. The mean bond length averages each kind of bond's median. The formation energy is from the elements' crystals and molecules, whose runs had their own cutoff and k-meshes, with no correction. The electrons' responses are plain r²SCAN's. The spectrum is of independent electrons on a finer mesh, with the empty bands raised by HSE06's shift. Tauc's line is fitted where α is 30,000 to 200,000 per cm, and no gap is given where it ends well below the cells' lowest transitions. The index is at 633 nm, from ε∞ in a finite field, with that spectrum's dispersion.", "check_against_measurements": {"summary": "Against measurements on dense films and bulk glasses of oxides and oxynitrides, this method's mean error, and its root-mean-square error in a change, were: density 1% low and 5% (45 cases); Young's modulus 18% low and 21% (29 cases); index 1% high and 3% (34 cases); dielectric constant κ 3% low and 37% (76 cases); Tauc gap 13% low and 23% (31 cases, and 1 with no value). Over amorphous materials of all sorts, they were 1% high and 2% for 50 bond lengths, and 1% high and 13% for 53 coordination numbers. No formation energy or thermal conductivity was compared.", "properties": {"density": {"bar": "met", "least_change_taken_as_resolved": "12%"}, "Young's modulus": {"bar": "missed, with an error in a change of 21% (23% among films), against a bar of 11% and 64% for predicting no change", "least_change_taken_as_resolved": "26%"}, "refractive index": {"bar": "missed, with an error in a change of 4.1% among films, against a bar of 3.5% and 19% for predicting no change", "least_change_taken_as_resolved": "7%"}, "dielectric constant κ": {"bar": "missed, with an error in a change of 37% (45% among films), against a bar of 15% and 90% for predicting no change", "least_change_taken_as_resolved": "57%"}, "Tauc gap": {"bar": "missed, with an error in a change of 23%, against a bar of 9% and 39% for predicting no change", "least_change_taken_as_resolved": "26%"}, "mean bond length": {"bar": "missed, with an error in a change of 2.7% among films, against a bar of 2% and 22% for predicting no change", "least_change_taken_as_resolved": "4%"}, "mean coordination number": {"bar": "missed, with an error in a change of 13% (15% among films), against a bar of 10% and 69% for predicting no change", "least_change_taken_as_resolved": "17%"}}}, "atoms_in_the_cell": {"Al": 4, "Hf": 29, "O": 64}, "density_g_per_cm3": 8.987, "youngs_modulus_gpa": 150.977, "mean_coordination": 6.273, "mean_bond_length_angstrom": 2.083, "formation_energy_ev_per_atom": -3.683, "static_dielectric_constant": 17.641, "refractive_index": 2.064, "tauc_gap_ev": 5.565, "bulk_modulus_gpa": 154.131, "shear_modulus_gpa": 56.472, "electronic_dielectric_constant": 4.144, "hse06_gap_between_levels_at_gamma_ev": 5.473, "failures": [], "structure_from_the_learned_potential": {"cubic_cell_side_angstrom": 10.559, "positions_angstrom": {"Al": [[7.108, 8.85, 7.566], [2.598, 3.836, 0.794], [9.07, 8.831, 9.971], [1.053, 2.431, 7.179]], "Hf": [[4.38, 6.35, 5.196], [6.854, 4.458, 7.19], [3.057, 4.609, 7.928], [4.603, 2.581, 5.829], [4.077, 1.737, 8.751], [1.388, 4.571, 4.868], [2.975, 2.094, 3.074], [8.561, 3.096, 4.735], [2.447, 10.085, 1.246], [5.9, 4.037, 2.695], [7.043, 6.619, 10.553], [5.694, 9.288, 2.914], [8.483, 6.512, 5.592], [0.86, 7.889, 5.048], [4.243, 9.86, 5.929], [9.831, 4.468, 1.938], [4.483, 6.697, 1.577], [0.212, 6.307, 7.827], [1.176, 0.454, 5.017], [8.274, 0.847, 1.757], [1.118, 9.608, 8.539], [3.91, 7.897, 8.636], [8.846, 1.231, 8.057], [0.29, 2.029, 0.086], [1.338, 6.961, 0.379], [8.081, 10.353, 5.119], [7.346, 3.426, 10.15], [5.169, 1.378, 0.964], [9.565, 8.325, 2.294]], "O": [[0.739, 4.04, 0.471], [9.365, 9.953, 0.906], [7.965, 9.437, 3.161], [5.049, 7.222, 10.14], [3.887, 0.41, 10.263], [4.718, 8.225, 4.615], [6.604, 3.029, 5.637], [2.321, 9.314, 5.188], [4.831, 2.735, 3.834], [1.026, 2.527, 5.366], [7.489, 10.541, 7.215], [2.095, 3.888, 3.11], [8.158, 1.354, 3.709], [2.484, 8.53, 10.096], [0.026, 2.37, 8.627], [0.822, 8.079, 7.071], [8.623, 1.692, 10.226], [2.8, 2.51, 7.381], [0.977, 0.538, 7.112], [7.873, 8.404, 5.996], [4.113, 0.39, 2.393], [0.011, 6.329, 1.783], [3.063, 9.547, 7.757], [10.221, 9.71, 4.745], [5.881, 5.143, 0.981], [2.103, 2.008, 1.125], [6.818, 5.197, 9.084], [2.313, 6.525, 4.605], [1.131, 4.412, 7.213], [9.774, 2.344, 1.794], [0.089, 6.105, 5.781], [6.467, 10.473, 1.351], [3.15, 3.53, 9.643], [3.875, 6.422, 7.256], [8.832, 6.496, 7.595], [9.571, 7.333, 4.043], [3.299, 1.096, 5.023], [2.816, 5.679, 1.011], [5.998, 10.351, 4.736], [1.184, 0.206, 10.225], [4.973, 3.7, 7.605], [7.519, 8.295, 9.193], [3.827, 8.554, 1.935], [7.789, 4.337, 3.247], [1.579, 0.491, 3.018], [5.362, 8.68, 7.4], [9.139, 1.507, 6.032], [1.022, 8.608, 1.749], [4.2, 3.133, 1.555], [10.546, 7.751, 9.526], [4.893, 0.953, 7.09], [5.7, 2.247, 9.752], [1.996, 6.139, 9.019], [8.627, 7.604, 0.73], [6.861, 2.521, 1.485], [8.61, 4.504, 6.13], [10.15, 4.211, 3.941], [7.788, 2.959, 8.221], [4.778, 5.625, 3.343], [6.294, 7.593, 1.954], [9.627, 10.013, 8.733], [3.423, 4.374, 5.652], [6.394, 5.968, 5.805], [8.459, 4.864, 0.505]]}}, "structure_relaxed_by_dft": {"cubic_cell_side_angstrom": 10.524, "positions_angstrom": {"Al": [[7.143, 8.804, 7.503], [2.584, 3.78, 0.81], [9.019, 8.804, 9.935], [1.065, 2.449, 7.131]], "Hf": [[4.351, 6.355, 5.226], [6.881, 4.535, 7.178], [3.037, 4.555, 7.964], [4.632, 2.649, 5.852], [3.939, 1.412, 8.677], [1.396, 4.593, 4.842], [2.96, 2.095, 3.112], [8.544, 3.092, 4.716], [2.44, 10.057, 1.291], [5.871, 4.026, 2.701], [7.009, 6.59, 0.018], [5.685, 9.262, 2.883], [8.46, 6.481, 5.486], [0.885, 7.883, 5.073], [4.3, 9.898, 5.867], [9.754, 4.431, 1.928], [4.445, 6.654, 1.601], [0.143, 6.251, 7.812], [1.205, 0.454, 5.042], [8.226, 0.833, 1.747], [1.104, 9.566, 8.523], [3.993, 8.012, 8.627], [8.829, 1.258, 8.03], [0.273, 2.007, 0.09], [1.308, 6.868, 0.332], [8.103, 10.333, 5.082], [7.209, 3.391, 10.087], [5.115, 1.36, 0.952], [9.58, 8.293, 2.254]], "O": [[0.73, 3.972, 0.514], [9.364, 9.935, 0.882], [7.974, 9.425, 3.125], [5.015, 7.207, 10.112], [3.886, 0.222, 10.334], [4.69, 8.22, 4.576], [6.617, 3.096, 5.594], [2.355, 9.288, 5.288], [4.802, 2.758, 3.853], [1.093, 2.513, 5.295], [7.53, 10.495, 7.158], [2.103, 3.902, 3.075], [8.08, 1.369, 3.692], [2.426, 8.418, 9.926], [0.037, 2.383, 8.595], [0.932, 8.005, 7.116], [8.574, 1.697, 10.182], [2.833, 2.477, 7.343], [0.956, 0.559, 7.112], [7.884, 8.368, 5.928], [4.124, 0.389, 2.45], [10.496, 6.29, 1.735], [3.181, 9.859, 7.883], [10.207, 9.679, 4.768], [5.817, 5.11, 0.981], [2.099, 1.943, 1.173], [6.749, 5.186, 9.079], [2.304, 6.531, 4.559], [1.127, 4.362, 7.111], [9.72, 2.315, 1.805], [0.083, 6.12, 5.772], [6.44, 10.428, 1.32], [3.092, 3.381, 9.62], [3.734, 6.507, 7.311], [8.705, 6.455, 7.544], [9.589, 7.317, 3.999], [3.323, 1.104, 5.039], [2.815, 5.627, 0.983], [6.01, 10.325, 4.691], [1.222, 0.212, 10.184], [4.976, 3.884, 7.522], [7.469, 8.289, 9.16], [3.81, 8.523, 1.9], [7.785, 4.354, 3.205], [1.593, 0.436, 3.049], [5.386, 8.705, 7.319], [9.158, 1.533, 5.996], [1.042, 8.554, 1.705], [4.183, 3.116, 1.574], [10.455, 7.711, 9.483], [5.008, 1.011, 7.038], [5.576, 2.121, 9.644], [1.76, 5.876, 9.07], [8.579, 7.588, 0.727], [6.803, 2.505, 1.463], [8.629, 4.508, 6.094], [10.125, 4.213, 3.926], [7.724, 2.956, 8.174], [4.765, 5.618, 3.369], [6.274, 7.544, 1.95], [9.606, 9.994, 8.717], [3.397, 4.412, 5.643], [6.364, 5.997, 5.758], [8.386, 4.805, 0.476]]}}, "run_times": ["melt and quench on the learned potential PET-MAD-S 1.6, 6 runs (97 to 102 atoms): 5,313 to 7,528 s each on 4 vCPUs (AMD EPYC).", "r²SCAN+rVV10 relaxation in VASP, 6 runs (97 to 102 atoms): 272 to 579 s each on 16 vCPUs (AMD EPYC, Intel Xeon).", "r²SCAN response to a field in VASP, 4 runs (97 to 102 atoms): 830 to 1,444 s each on 16 vCPUs (AMD EPYC, Intel Xeon).", "r²SCAN+rVV10 force constants in VASP, 4 runs (97 to 102 atoms): 599 to 1,129 s each on 16 vCPUs (AMD EPYC, Intel Xeon).", "r²SCAN+rVV10 elastic constants in VASP, 6 runs (97 to 102 atoms): 752 to 1,964 s each on 16 vCPUs (AMD EPYC, Intel Xeon).", "HSE06 levels in VASP, 4 runs (97 to 102 atoms): 169 to 266 s each on 16 vCPUs (AMD EPYC, Intel Xeon).", "r²SCAN optical spectrum in VASP, 4 runs (97 to 102 atoms): 499 to 697 s each on 16 vCPUs (Intel Xeon)."]}